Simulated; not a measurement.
{"formula": "MnScF7", "space_group": "P2_1", "property": "piezoelectric response", "method": {"name": "r²SCAN+U (U = 1.7 eV on Mn), from the Berry phases and stresses of strained cells, the Born charges and the vibrations at Γ, at 0 K, with those charges from Berry phases, and with the electronic permittivity in HSE06, in its magnetic order", "program": "dft", "known_error": "In our tests of r²SCAN on three crystals like wurtzite, d₃₃ was 2 to 20% from the measured one, and a soft crystal's coefficients, or those whose electrons' and atoms' parts largely cancel, can be much further off; none of those tests was on a magnet."}, "notes": ["Perturbation theory here doesn't take r²SCAN with spin, so the electronic permittivity, on which k² and g rest in part, is HSE06's. In our tests HSE06's electronic permittivity was 5% below the measured one in MnO, and 7 to 25% below PBEsol+U's in four oxides.", "The coefficients are the independent ones of one domain, in Voigt's notation, with x along a and y in the plane of a and b. e is for a held strain, and d for a free crystal. Both change sign in the inverted crystal.", "The remaining notes are on the crystal's structure and ground state.", "In our tests on five chlorides and bromides, the gap in r²SCAN with a U was up to 1.5 eV too narrow. We have tested no fluoride, whose gap may be several eV too narrow.", "r²SCAN+U can choose the wrong magnetic order, or give one to a crystal that really has none."], "structure": {"cell": {"a": 5.523, "b": 5.192, "c": 7.9, "beta": 107.87}, "sites": [["Mn", "2a", 0.1562, 0, 0.2721], ["Sc", "2a", 0.3765, 0.0069, 0.7981], ["F", "2a", 0.0812, 0.9878, 0.0411], ["F", "2a", 0.036, 0.214, 0.731], ["F", "2a", 0.1217, 0.6986, 0.7435], ["F", "2a", 0.2297, 0.001, 0.5146], ["F", "2a", 0.3514, 0.2863, 0.2848], ["F", "2a", 0.432, 0.7968, 0.2992], ["F", "2a", 0.4687, 0.2759, 0.9921]], "relaxed_in": "r²SCAN+U (U = 1.7 eV on Mn)", "starting_structure": "a guess, made by putting other elements into another crystal's structure, and relaxing or resizing it with learned potentials"}, "values": {"largest_longitudinal_e_C_per_m2": 0.12, "largest_longitudinal_d_pC_per_N": 0.6, "largest_shear_d_pC_per_N": 2.3, "size_of_hydrostatic_d_pC_per_N": 0.7, "largest_longitudinal_g_mV_m_per_N": 7.0, "largest_thickness_coupling_k2_percent": 0.3, "largest_shear_thickness_coupling_k2_percent": 0.4, "largest_clamped_film_e31f_C_per_m2": 0.21, "largest_harvesting_figure_GPa": 0.48, "e_C_per_m2": {"e14": -0.01, "e16": 0.13, "e21": -0.02, "e22": -0.01, "e23": -0.07, "e25": 0.01, "e34": -0.05, "e36": -0.17}, "d_pC_per_N": {"d14": -0.4, "d16": 1.5, "d21": -0.2, "d22": 0.1, "d23": -0.5, "d25": 0.8, "d34": -0.9, "d36": -1.8}, "elastic_constants_GPa": {"C11": 81.2, "C12": 26.5, "C13": 25.4, "C22": 99.8, "C23": 27.9, "C33": 139, "C44": 46.6, "C55": 17.9, "C66": 91.8, "C15": 8.6, "C25": 1.7, "C35": 11.4, "C46": 5.7}}, "ground_state": {"method": "r²SCAN+U", "program": "dft", "energy_above_hull_meV_per_atom": 0, "magnetic_order": "antiferromagnetic"}, "notes_on_the_results": {"notes": ["The longitudinal e is largest in size along (x, y, z) = (−0.77, 0.57, 0.28), at +0.12 C/m². Of that, −0.01 comes from the electrons with the atoms held, and +0.13 from the atoms' shifts.", "A plate's most nearly longitudinal thickness vibration has a coupling k² of up to 0.3%, with the plate's normal along (x, y, z) = (−0.89, 0.18, 0.42). Along it, the static permittivity with the cell held is 10.3, and the stiffness against stretching is 71 GPa. A shear thickness vibration's k² is up to 0.4%, with the normal along (x, y, z) = (−0.90, 0.00, 0.44). Its motion is along (x, y, z) = (0.00, 1.00, 0.00), with an e of 0.17 C/m² in size and a stiffness at zero field of 78.4 GPa. The static permittivity along that normal is 10.3.", "In a film that its substrate holds in the plane, the transverse coefficient e₃₁,f, which is the charge on its faces for a stretch in the plane, is up to 0.21 C/m² in size, with the film's normal along (x, y, z) = (−0.30, 0.04, 0.95). With that normal, e₃₁,f is −0.21 C/m² for a stretch along (x, y, z) = (0.68, 0.71, 0.19), against +0.20 for one across that. Of the −0.21, +0.02 comes from the electrons with the atoms held, and −0.23 from the atoms' shifts, to which the vibration at 97 cm⁻¹ (93% F, by kinetic energy) gives −0.13. The harvesting figure e₃₁,f²/ε is up to 0.48 GPa, with the normal along (x, y, z) = (−0.28, 0.03, 0.96), where the film's relative permittivity is 10.2.", "In size, the largest longitudinal d is 0.6 pC/N, along (x, y, z) = (0.19, 0.56, 0.80). The largest voltage coefficient g of a plate with electrodes on its faces, which is d over the free crystal's permittivity, both along its normal, is 7.0 mV m/N, along (x, y, z) = (0.22, 0.55, 0.80). The largest shear coefficient of any cut is 2.3 pC/N in size, with the field along (x, y, z) = (−0.39, 0.00, 0.92), and the shear in the plane normal to the field. The hydrostatic coefficient, which is the polarisation that an equal pressure on all sides gives, is 0.7 pC/N in size. For a field along the polar axis, in whichever sense gives the larger result, the least of the three principal strain coefficients is −0.1 pC/N. That is no further from zero than its error of 0.8 pC/N, so its sign isn't settled.", "For comparison, the crystal was relaxed again and calculated wholly in PBEsol, with a U of 3.9 eV on Mn. Its volume there is 0.8% larger. Its gap on the k-mesh is then 2.40 eV. That gives a largest longitudinal e of 0.10 C/m² and d of 0.6 pC/N. That relaxation, and any run in PBEsol with phonons or Berry phases, count in this record's times, but not in its values."]}, "run_times": {"this_property": ["r²SCAN+U finite-difference Γ-point phonons with their ground state (36 atoms, 24 k-points, spin-polarised): 19 min on 16 vCPUs (AMD EPYC).", "r²SCAN+U single point with Berry-phase polarisation, 64 runs (36 atoms, 45 k-points, spin-polarised): 21 to 93 s each on 16 vCPUs, summing to 48 min.", "HSE06 single point (36 atoms, 9 k-points, spin-polarised): 88 s on 16 vCPUs (Intel Xeon).", "HSE06 DFPT permittivity and Born charges with their ground state (36 atoms, 9 k-points, further k-points of its own for the field's response, spin-polarised): 4.5 min on 32 vCPUs (AMD EPYC).", "PBEsol+U single point (36 atoms, 24 k-points, spin-polarised): 78 s on 4 vCPUs (Intel Xeon).", "PBEsol+U single point (36 atoms, 96 k-points, spin-polarised): 99 s on 16 vCPUs (Intel Xeon).", "PBEsol+U relaxation (36 atoms, 24 k-points, spin-polarised, 6 steps): 24 s on 16 vCPUs (AMD EPYC).", "PBEsol+U single point with band energies, 2 runs (36 atoms, 96 k-points, spin-polarised): 39 s (bands at 37 k-points) and 53 s (bands at 59 k-points) on 16 vCPUs (AMD EPYC).", "PBEsol+U DFPT Γ-point phonons, permittivity and Born charges with their ground state (36 atoms, 36 k-points, further k-points of its own for the field's response, spin-polarised): 15 min on 16 vCPUs (Intel Xeon).", "PBEsol+U single point with Berry-phase polarisation, 9 runs (36 atoms, 45 k-points, spin-polarised): 20 to 74 s each on 16 vCPUs, summing to 6.5 min.", "Together these used 27 vCPU-hours."]}}